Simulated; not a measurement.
{"formula": "CrNiP2", "space_group": "Pmc2_1", "property": "magnetic moments under pressure", "method": {"name": "r²SCAN, from cells of slightly less and more volume with the shape and atoms relaxed, at 0 K", "program": "dft", "known_error": "In our tests of r²SCAN on three strongly magnetic metals, the net moment's fall with pressure was within 12% of the measured one in two of them, but three times too small in YFe₂, and in 29 crystals whose d ln m/d ln V was 1 or more, another meta-GGA found no magnetic order in half, and typically differed by a factor of two in the rest."}, "notes": ["The remaining notes are on the crystal's structure and ground state.", "r²SCAN puts the magnetic metals Cr, Fe and Co too low in energy beside many of their compounds, so one that has been made can seem unstable, most of all where that element is among its competing phases.", "r²SCAN can give a metal moments that are too large, or that the real one lacks, and can choose the wrong order."], "values": {"log_moment_slope_with_log_volume": 2.7, "hydrostatic_bulk_modulus_GPa": 140}, "structure": {"cell": {"a": 3.235, "b": 5.792, "c": 5.249}, "sites": [["Cr", "2a", 0, 0.0526, 0], ["Ni", "2b", 0.5, 0.4509, 0.001], ["P", "2a", 0, 0.3227, 0.3146], ["P", "2b", 0.5, 0.1822, 0.6889]], "relaxed_in": "r²SCAN", "starting_structure": "a calculated one, made by putting other elements into a structure from the Materials Project or the Crystallography Open Database and relaxing it with the learned potential PET-OMat"}, "ground_state": {"method": "r²SCAN", "program": "dft", "energy_above_hull_meV_per_atom": 44, "magnetic_order": "antiferromagnetic"}, "notes_on_the_results": {"notes": ["With 2% less and more volume (steps of 0.02 in ln V), and the shape and atoms relaxed, in the same magnetic order, the pressure changes by +2.95 and −2.63 GPa, which is a bulk modulus of 140 GPa. Each 1% of volume changes a by 0.49%, b by 0.27% and c by 0.24%.", "The integral of the spin density's size, which is 0.52 μB per atom, changes by −5.36% when squeezed and by +5.45% when stretched, so d ln m/d ln V is 2.70."]}, "run_times": {"this_property": ["r²SCAN relaxation in a fixed cell, 6 runs (16 atoms, 448 k-points, spin-polarised): from 44 s (2 steps) to 3.0 min (4 steps) on 16 vCPUs (AMD EPYC), summing to 8.3 min."]}}